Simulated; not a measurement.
{"molecule": "Mo(OEt)", "what": "The cross section and rate for the ionisation of ethoxomolybdenum by electrons, with its polarisability, in the gas", "formula": "C2H5MoO", "ligands": {"OEt": "ethoxo"}, "about": "Each species is calculated as one molecule in vacuum, in its lowest form found. Molecules are chosen to fill series, and some have never been made.", "series": ["The ions of M(OEt), in the gas", "The ions of MoX, in the gas", "The ions of MoOₙ(OEt), in the gas", "The ions of MoClₙ(OEt), in the gas"], "method": {"structure": "The lowest form found of the neutral, a sextet, from starts that the learned potential OrbMol-v2 proposed. It was relaxed in ωB97X-D3(BJ), in PySCF.", "cross_section": "The binary-encounter-Bethe (BEB) model of Kim and Rudd (Phys. Rev. A 50, 3954), a formula with no fitted constant, on the binding and kinetic energies of Hartree–Fock orbitals from PySCF 2.15.1. Those are in def2-TZVP. The level with the largest share (95%) of the orbital that ωB97X-D3(BJ)'s ion lacks is moved to ωB97M-V's vertical ionisation energy, as is any that lies above that, and the others keep Hartree–Fock's energies, which are often too deep. The rates depend strongly on those levels, so they're rougher than the peak. It's the total over all the ions that a collision gives, but leaves out excitation followed by autoionisation. Orbitals of like energies are listed together. Atoms beyond Ne have that basis uncontracted, and SBKJC core potentials, after Huo and Kim (Chem. Phys. Lett. 319, 576). Ionisation from those cores is left out.", "on_G₀W₀'s_levels": "The same sum, on ωB97X-D3(BJ)'s orbitals in that basis, with their binding energies from PySCF's G₀W₀ (density-fitted, by analytic continuation), and with no level moved. Each estimates a band of the photoelectron spectrum, without spin–orbit coupling, though beyond about 20 eV a real band often breaks up into satellites. Levels that DFT puts deeper than 40 eV only keep DFT's energies, and are marked so. A level's make-up is Löwdin's, in the free atoms' orbitals. Each spin has levels of its own, which only roughly stand for the ion's multiplets.", "dipole_and_polarisability": "ωB97M-V without its VV10 term, in PySCF, with all electrons in x2c-TZVPPall and diffuse functions. The polarisability is the electronic part alone, from the dipole in small static fields."}, "checks_against_measurements": ["On 1 measured peak cross section of a transition metal's compound, BEB on Hartree–Fock's levels is off by 0.30 Å² (2.0%), but that is too few to judge. BEB on G₀W₀'s levels is off by 9.7%.", "The rates, and the cross sections away from the peak, aren't checked.", "On 23 measured first photoelectron bands of transition metals' compounds (mostly closed shells), G₀W₀ is off by a mean of 0.25 eV (2.6%) and at most 0.7 eV, which passes the limit of 5% that was set beforehand. Their deeper levels aren't checked.", "On 16 measured polarisabilities (of hydrides, halides, three metallocenes and OsO4), ωB97M-V is off by a mean of 0.31 Å³ (3.6%), which passes the limit of 6% that was set beforehand, as do its trends. It had no case like this one, so this counts as unchecked."], "doubts": ["Some of these results are doubtful; see the notes after them."], "vertical_ionisation_energy_eV": {"ωB97M-V": 7.17, "PBE0-D3(BJ)": 7.28, "r²SCAN-D4": 7.26, "B2GP-PLYP-D3(BJ)": 7.2, "CCSD(T)": 7.32}, "Hartree–Fock_orbitals_[binding_eV,kinetic_eV,electrons]": [[7.3, 17.5, 1, "moved to the ionisation energy"], [9.2, 58.9, 1], [9.9, 57.3, 1], [10.5, 52.4, 2], [11.1, 52.1, 1], [11.3, 50.9, 1], [11.7, 46.9, 1], [12.3, 46.5, 1], [14.0, 34.4, 4], [15.2, 44.2, 2], [16.5, 38.1, 2], [17.1, 29.5, 2], [22.1, 39.5, 2], [26.8, 39.9, 2], [34.6, 69.6, 2], [45.2, 51.2, 2], [46.5, 49.9, 1], [53.0, 49.3, 3], [77.7, 33.1, 1], [83.3, 32.3, 1], [305.6, 436.0, 4], [557.8, 794.4, 2]], "BEB_cross_section_Å²": {"8 eV": 0.176, "10 eV": 0.641, "12 eV": 1.38, "15 eV": 2.84, "20 eV": 5.5, "30 eV": 9.1, "50 eV": 11.9, "70 eV": 12.5, "100 eV": 12.2, "200 eV": 9.83, "500 eV": 5.84, "1000 eV": 3.56}, "its_peak": {"eV": 74, "Å²": 12.6}, "BEB_rate_coefficient_for_Maxwellian_electrons_m³_per_s": {"kT = 2 eV": {"value": 8.2e-16, "with_the_methods'_highest_and_lowest_ionisation_energies": [7.6e-16, 8.2e-16]}, "kT = 3 eV": {"value": 4.5e-15, "with_the_methods'_highest_and_lowest_ionisation_energies": [4.3e-15, 4.5e-15]}, "kT = 5 eV": {"value": 2.2e-14, "with_the_methods'_highest_and_lowest_ionisation_energies": [2.2e-14, 2.2e-14]}, "kT = 10 eV": {"value": 9.8e-14, "with_the_methods'_highest_and_lowest_ionisation_energies": [9.7e-14, 9.8e-14]}}, "on_G₀W₀'s_levels": {"G₀W₀_levels_[binding_eV,kinetic_eV,electrons,make-up]": [[7.4, 23.1, 1, "63% Mo 5s, 24% Mo 4d"], [7.4, 57.4, 1, "64% Mo 4d, 27% O 2p"], [8.1, 54.3, 1, "80% Mo 4d"], [8.5, 51.4, 2, "99% Mo 4d"], [9.8, 53.9, 1, "66% O 2p"], [10.1, 53.9, 1, "60% O 2p"], [10.6, 50.4, 2, "42% O 2p, 25% Mo 4d"], [13.1, 34.4, 3, "45% C 2p, 34% H 1s"], [13.3, 33.9, 1, "48% C 2p, 35% H 1s"], [14.0, 43.3, 2, "52% C 2p, 32% O 2p"], [15.2, 39.3, 2, "42% C 2p, 30% O 2p"], [15.8, 29.2, 2, "56% C 2p, 24% H 1s"], [19.9, 41.1, 2, "31% H 1s, 31% C 2s"], [23.6, 41.5, 2, "50% C 2s, 27% H 1s"], [29.4, 69.5, 2, "62% O 2s"], [42.0, 50.8, 2, "100% Mo 4p", "DFT's"], [42.8, 49.7, 1, "97% Mo 4p", "DFT's"], [45.6, 49.8, 3, "99% Mo 4p", "DFT's"], [69.6, 33.1, 1, "99% Mo 4s", "DFT's"], [72.4, 32.9, 1, "99% Mo 4s", "DFT's"], [279.7, 435.5, 4, "99% C 1s", "DFT's"], [521.9, 793.9, 2, "100% O 1s", "DFT's"]], "BEB_cross_section_Å²": {"8 eV": 0.147, "10 eV": 1.03, "12 eV": 2.22, "15 eV": 4.12, "20 eV": 7.27, "30 eV": 11.3, "50 eV": 14.3, "70 eV": 14.9, "100 eV": 14.4, "200 eV": 11.4, "500 eV": 6.72, "1000 eV": 4.08}, "its_peak": {"eV": 70, "Å²": 14.9}, "BEB_rate_coefficient_for_Maxwellian_electrons_m³_per_s": {"kT = 2 eV": 1.2e-15, "kT = 3 eV": 6.5e-15, "kT = 5 eV": 3.1e-14, "kT = 10 eV": 1.3e-13}, "agreement": "Its first level, at 7.41 eV, is 3% above ωB97M-V's vertical ionisation energy. Its peak is 19% above that on Hartree–Fock's levels, and its rate at kT = 3 eV is 43% above theirs."}, "in_ωB97M-V": {"dipole_moment_D": 1.71, "mean_polarisability_Å³": 14.1}, "atoms_in_ωB97X-D3(BJ)_Å": "Mo 0.000 0.000 0.000; C 0.361 1.733 -3.045; C -0.659 0.617 -2.860; O -0.269 -0.307 -1.872; H 0.060 2.406 -3.853; H 1.340 1.314 -3.286; H 0.458 2.325 -2.129; H -1.642 1.048 -2.621; H -0.774 0.065 -3.801", "notes_on_the_results": {"doubts": ["In r²SCAN-D4, Mo(OEt)⁺ at the neutral's structure slid away from the electronic state that it started in."]}, "run_times": ["ωB97X-D3(BJ) relaxations of a neutral species, with its vibrations, and its single points in four functionals and with spin–orbit coupling, and its ions at that structure, its Hartree–Fock orbitals and its dipole in small fields, in PySCF (9 atoms): 972 s on 4 vCPUs (AMD EPYC).", "ωB97X-D3(BJ) single points of a neutral and its cation, with the neutral's Hartree–Fock orbitals and G0W0 levels, in PySCF (9 atoms): 54 s on 4 vCPUs (Intel Xeon)."]}